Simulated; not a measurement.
{"formula": "ZrS3", "space_group": "Cmcm", "property": "electronic permittivity and Born charges", "method": {"name": "HSE06 perturbation theory, with the ions held, on the structure from r²SCAN+rVV10", "program": "dft", "known_error": "In our tests of HSE06 on 19 crystals without moments, the electronic permittivity was typically 2% from the measured one, and at worst 35% too low."}, "notes": ["Those differ slightly, which adds to the error of any difference between the runs, and can by itself fail a check.", "The indices and the reflectance, at normal incidence, hold well below the gap and above the vibrations, and the polarisability is by Clausius and Mossotti's relation. A single permittivity is a mean over directions, and the single index and the reflectance follow from the mean electronic permittivity. The principal indices are listed lowest first, and the birefringence is their spread.", "Tensors have x along a and y in the plane of a and b, and a Born tensor is that of the atom at its site's listed position, with a row for each direction of the field. An element's sites are numbered in the structure's order.", "The structure's stability wasn't tested in HSE06.", "The remaining notes are on the crystal's structure and ground state.", "The gap in r²SCAN+rVV10 is typically 20 to 30% too narrow, by our tests."], "caution": "Some of these results are doubtful; see the notes after them.", "values": {"electronic_permittivity": 6.39, "refractive_index": 2.53, "principal_refractive_indices": [2.219, 2.578, 2.755], "birefringence": 0.536, "reflectance_below_the_gap": 0.187, "electronic_polarisability_Å3_per_formula_unit": 13.1, "electronic_permittivity_tensor": [[6.65, 0, 0], [0, 4.92, 0], [0, 0, 7.59]], "born_charges_e": [{"site": "Zr", "mean": 3.52, "tensor": [[2.85, 0, 0], [0, 2.09, 0], [0, 0, 5.61]]}, {"site": "S1", "mean": -1.89, "tensor": [[-2.27, 0, 0], [0, -1.08, 0], [0, 0, -2.32]]}, {"site": "S2", "mean": -0.81, "tensor": [[-0.29, -0.05, 0], [-0.55, -0.5, 0], [0, 0, -1.65]]}]}, "structure": {"cell": {"a": 5.144, "b": 18.237, "c": 3.637}, "sites": [["Zr", "4c", 0, 0.1742, 0.25], ["S", "4c", 0, 0.7233, 0.25], ["S", "8g", 0.2015, 0.9118, 0.25]], "relaxed_in": "r²SCAN+rVV10", "starting_structure": "a calculated one from the Alexandria database"}, "ground_state": {"method": "r²SCAN+rVV10", "program": "dft", "energy_above_hull_meV_per_atom": 7, "magnetic_order": "none"}, "notes_on_the_results": {"notes": ["The field's k-mesh was a little too coarse. So HSE06's response is corrected by two thirds of the change that r²SCAN shows from that mesh to a converged one, since HSE06's electronic permittivity changed by about that share in our tests. Uncorrected, the mean electronic permittivity is 6.27.", "Light that passes straight through the layers has indices of 2.578 and 2.755, which differ by 0.177.", "Where the gap without exact exchange is narrow or closed, as it is here, HSE06's electronic permittivity can be far off.", "The remaining notes are on the crystal's structure and ground state.", "The crystal lies 7 meV per atom above another structure of this formula, one from the Materials Project in space group P2_1/m."]}, "run_times": {"this_property": ["HSE06 single point (8 atoms, 48 k-points): 10 s on 16 vCPUs (AMD EPYC).", "HSE06 DFPT permittivity and Born charges with their ground state (8 atoms, 48 k-points): 22 min on 16 vCPUs (AMD EPYC).", "r²SCAN DFPT permittivity and Born charges with their ground state (8 atoms, 48 k-points): 79 s on 4 vCPUs (AMD EPYC).", "r²SCAN DFPT permittivity and Born charges with their ground state (8 atoms, 120 k-points, further k-points of its own for the field's response): 16 s on 16 vCPUs (AMD EPYC).", "Together these used 6.1 vCPU-hours."]}}